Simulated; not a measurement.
{"material": "amorphous Hf₆₈Al₁₉Si₁₃ oxide", "family": "amorphous high-κ oxides", "design": {"base": "Hf", "second": "Al", "second_percent": 19, "third": "Si", "third_percent": 13, "fourth": null, "fourth_percent": 0, "nitrogen": 0}, "nominal_atomic_percent": {"Al": 6.54, "Hf": 23.41, "O": 65.58, "Si": 4.48}, "method": "One cell of this glass, which learned potentials quenched from the melt and DFT then relaxed. One cell's values scatter about the glass's. Springs kept the hot anions from pairing. So fast a quench leaves more disorder than a real glass has, and the composition may really crystallise or unmix. VASP then calculated the cells in r²SCAN+rVV10 at one k-point, without spin. A cell counts as relaxed if no force is over 0.15 eV/Å. A learned potential proposes how the ions follow a strain or a field, and directions in which it slides are pinned. That can leave one cell's modulus a fifth too high. The moduli are Voigt's averages, an upper bound. Neighbours are counted within 1.32 times the cation's usual distance to its three nearest anions, and their means are over the cations. The mean bond length averages each kind of bond's median. The formation energy is from the elements' crystals and molecules, whose runs had their own cutoff and k-meshes, with no correction. The electrons' responses are plain r²SCAN's. The spectrum is of independent electrons on a finer mesh, with the empty bands raised by HSE06's shift. Tauc's line is fitted where α is 30,000 to 200,000 per cm, and no gap is given where it ends well below the cells' lowest transitions. The index is at 633 nm, from ε∞ in a finite field, with that spectrum's dispersion.", "check_against_measurements": {"summary": "Against measurements on dense films and bulk glasses of oxides and oxynitrides, this method's mean error, and its root-mean-square error in a change, were: density 1% low and 5% (45 cases); Young's modulus 18% low and 21% (29 cases); index 1% high and 3% (34 cases); dielectric constant κ 3% low and 37% (76 cases); Tauc gap 13% low and 23% (31 cases, and 1 with no value). Over amorphous materials of all sorts, they were 1% high and 2% for 50 bond lengths, and 1% high and 13% for 53 coordination numbers. No formation energy or thermal conductivity was compared.", "properties": {"density": {"bar": "met", "least_change_taken_as_resolved": "12%"}, "Young's modulus": {"bar": "missed, with an error in a change of 21% (23% among films), against a bar of 11% and 64% for predicting no change", "least_change_taken_as_resolved": "26%"}, "refractive index": {"bar": "missed, with an error in a change of 4.1% among films, against a bar of 3.5% and 19% for predicting no change", "least_change_taken_as_resolved": "7%"}, "dielectric constant κ": {"bar": "missed, with an error in a change of 37% (45% among films), against a bar of 15% and 90% for predicting no change", "least_change_taken_as_resolved": "57%"}, "Tauc gap": {"bar": "missed, with an error in a change of 23%, against a bar of 9% and 39% for predicting no change", "least_change_taken_as_resolved": "26%"}, "mean bond length": {"bar": "missed, with an error in a change of 2.7% among films, against a bar of 2% and 22% for predicting no change", "least_change_taken_as_resolved": "4%"}, "mean coordination number": {"bar": "missed, with an error in a change of 13% (15% among films), against a bar of 10% and 69% for predicting no change", "least_change_taken_as_resolved": "17%"}}}, "atoms_in_the_cell": {"Al": 6, "Hf": 23, "O": 65, "Si": 5}, "density_g_per_cm3": 7.255, "youngs_modulus_gpa": 110.215, "mean_coordination": 5.559, "mean_bond_length_angstrom": 1.998, "formation_energy_ev_per_atom": -3.504, "bulk_modulus_gpa": 104.149, "shear_modulus_gpa": 41.634, "failures": [], "structure_from_the_learned_potential": {"cubic_cell_side_angstrom": 10.816, "positions_angstrom": {"Al": [[9.216, 4.358, 8.974], [4.99, 1.835, 7.175], [6.503, 2.314, 1.179], [4.342, 10.714, 1.605], [2.141, 1.679, 6.279], [10.799, 9.622, 8.615]], "Hf": [[0.302, 2.201, 8.649], [0.111, 10.418, 5.648], [3.6, 2.151, 9.742], [7.154, 6.504, 9.119], [9.322, 3.303, 1.339], [1.242, 0.156, 0.368], [7.29, 1.726, 9.272], [2.97, 10.095, 8.25], [7.541, 3.734, 6.187], [9.722, 9.092, 2.868], [0.041, 4.218, 5.764], [5.887, 9.175, 8.037], [1.493, 4.452, 10.613], [2.993, 4.735, 7.407], [7.127, 9.546, 0.802], [10.058, 7.357, 0.209], [4.812, 5.117, 0.955], [5.209, 4.282, 3.95], [7.279, 0.937, 3.807], [2.839, 7.516, 10.115], [4.24, 7.872, 2.791], [6.8, 7.33, 5.281], [4.012, 10.374, 4.961]], "O": [[2.016, 0.185, 5.234], [3.414, 0.336, 0.13], [5.822, 3.757, 2.003], [1.48, 5.082, 4.099], [6.394, 2.814, 4.663], [6.606, 5.307, 5.247], [8.476, 8.172, 1.132], [5.226, 9.119, 1.283], [10.503, 1.653, 1.516], [7.555, 0.367, 10.674], [7.932, 10.131, 2.695], [7.765, 4.874, 7.961], [3.927, 1.497, 5.852], [9.033, 2.481, 8.609], [4.21, 8.709, 9.185], [1.985, 3.434, 6.154], [5.908, 5.747, 10.344], [8.508, 0.435, 5.422], [7.828, 3.121, 0.016], [10.368, 7.101, 2.47], [4.161, 9.408, 6.724], [4.785, 0.543, 8.424], [8.169, 7.273, 3.801], [7.946, 2.203, 2.353], [2.752, 7.369, 4.04], [1.079, 6.446, 10.65], [5.175, 6.028, 2.829], [6.9, 8.495, 9.675], [10.446, 4.368, 7.665], [6.185, 7.193, 7.439], [0.324, 1.56, 6.695], [8.939, 5.93, 9.994], [5.557, 2.255, 10.401], [5.708, 0.919, 2.046], [10.378, 8.808, 4.711], [10.494, 0.256, 3.677], [10.792, 0.363, 9.497], [1.744, 6.094, 6.383], [1.067, 4.119, 1.723], [1.603, 2.093, 10.461], [10.386, 3.781, 10.305], [0.895, 2.645, 3.782], [7.351, 9.006, 6.326], [1.772, 9.306, 9.841], [9.038, 4.909, 2.473], [2.362, 1.239, 8.135], [4.278, 3.244, 7.998], [9.649, 9.986, 7.268], [3.648, 9.866, 3.028], [10.001, 8.351, 9.413], [3.455, 3.916, 0.117], [3.419, 3.664, 3.096], [3.164, 6.031, 8.944], [0.103, 9.454, 1.257], [3.571, 6.861, 1.026], [9.195, 3.205, 5.405], [9.894, 5.736, 4.891], [1.247, 9.571, 7.328], [5.339, 8.248, 4.43], [1.91, 0.759, 2.211], [6.643, 2.338, 7.328], [1.833, 3.738, 8.747], [3.885, 5.262, 5.366], [5.843, 0.114, 4.818], [7.292, 10.776, 7.986]], "Si": [[0.56, 1.31, 2.856], [2.487, 6.087, 4.952], [1.834, 3.845, 3.108], [8.189, 10.341, 6.706], [9.388, 6.187, 3.431]]}}, "structure_relaxed_by_dft": {"cubic_cell_side_angstrom": 10.763, "positions_angstrom": {"Al": [[8.972, 4.202, 8.875], [4.974, 1.96, 7.115], [6.546, 2.361, 1.21], [4.364, 10.662, 1.55], [2.207, 1.697, 6.232], [0.089, 9.433, 8.759]], "Hf": [[0.253, 2.091, 8.614], [0.201, 10.282, 5.73], [3.672, 2.146, 9.706], [6.892, 6.295, 9.107], [9.363, 3.319, 1.226], [1.293, 0.236, 0.397], [7.171, 1.633, 9.179], [3.026, 10.071, 8.242], [7.636, 3.741, 6.178], [9.849, 9.124, 2.889], [10.665, 3.718, 5.509], [5.905, 8.977, 8.07], [1.488, 4.484, 10.356], [2.836, 4.78, 7.324], [7.154, 9.742, 1.097], [9.79, 7.035, 0.317], [4.62, 5.047, 1.136], [5.179, 4.311, 4.024], [7.663, 1.201, 4.074], [2.715, 7.479, 10.17], [4.249, 7.897, 2.794], [6.689, 7.274, 5.265], [4.225, 10.411, 4.928]], "O": [[2.136, 0.137, 5.325], [3.428, 0.319, 0.064], [5.746, 3.699, 2.091], [1.351, 5.17, 4.1], [6.413, 2.88, 4.648], [6.554, 5.262, 5.326], [8.557, 8.348, 1.249], [5.247, 9.05, 1.292], [10.524, 1.624, 1.494], [7.608, 0.277, 10.517], [8.118, 10.302, 2.821], [7.393, 4.612, 8.06], [3.986, 1.628, 5.745], [8.96, 2.308, 8.525], [4.146, 8.589, 9.159], [1.952, 3.447, 6.006], [5.698, 5.642, 10.44], [8.734, 0.14, 5.514], [7.841, 3.059, 10.719], [10.34, 7.083, 2.519], [4.279, 9.509, 6.747], [4.815, 0.732, 8.44], [8.094, 7.148, 3.841], [8.009, 2.307, 2.351], [2.728, 7.409, 3.991], [0.976, 6.432, 10.729], [5.239, 6.081, 2.939], [6.883, 8.265, 9.628], [9.714, 4.276, 7.151], [5.984, 7.045, 7.387], [0.327, 1.662, 6.561], [8.745, 5.797, 9.825], [5.564, 2.295, 10.402], [5.843, 0.798, 1.815], [10.484, 8.709, 4.73], [10.618, 0.336, 3.772], [0.009, 0.313, 9.515], [1.796, 6.28, 6.401], [0.871, 4.196, 1.59], [1.621, 2.192, 10.298], [10.292, 3.736, 10.086], [0.88, 2.772, 3.68], [7.457, 8.726, 6.427], [1.759, 9.282, 9.845], [8.892, 5.181, 1.913], [2.354, 1.268, 8.06], [4.172, 3.318, 7.965], [9.713, 9.781, 7.415], [3.693, 9.918, 3.024], [10.035, 8.209, 9.613], [3.38, 3.901, 0.053], [3.316, 4.042, 2.848], [2.878, 5.87, 9.077], [0.405, 9.592, 1.493], [3.482, 6.849, 1.126], [8.965, 2.653, 5.076], [9.579, 5.114, 4.483], [1.325, 9.469, 7.394], [5.291, 8.375, 4.477], [2.084, 1.003, 2.181], [6.652, 2.303, 7.185], [1.406, 3.883, 8.423], [3.794, 5.26, 5.316], [6.06, 0.261, 4.773], [7.233, 10.632, 7.911]], "Si": [[0.669, 1.348, 2.84], [2.409, 6.157, 4.921], [1.711, 4.062, 2.961], [8.268, 10.08, 6.8], [9.24, 6.102, 3.257]]}}, "run_times": ["melt and quench on the learned potential PET-MAD-S 1.6 (with VASP's single points, to correct its pressure), 6 runs (96 to 102 atoms): 7,117 to 7,586 s each on 4 vCPUs (AMD EPYC).", "r²SCAN+rVV10 relaxation in VASP, 6 runs (96 to 102 atoms): 262 to 617 s each on 16 vCPUs (AMD EPYC, Intel Xeon).", "r²SCAN response to a field in VASP, 4 runs (96 to 102 atoms): 1,375 to 2,341 s each on 16 vCPUs (AMD EPYC).", "r²SCAN+rVV10 force constants in VASP, 4 runs (96 to 102 atoms): 711 to 1,294 s each on 16 vCPUs (AMD EPYC).", "r²SCAN+rVV10 elastic constants in VASP, 6 runs (96 to 102 atoms): 1,324 to 2,202 s each on 16 vCPUs (AMD EPYC, Intel Xeon).", "HSE06 levels in VASP, 4 runs (96 to 102 atoms): 158 to 282 s each on 16 vCPUs (AMD EPYC).", "r²SCAN optical spectrum in VASP, 4 runs (96 to 102 atoms): 450 to 1,132 s each on 16 vCPUs (AMD EPYC, Intel Xeon)."]}